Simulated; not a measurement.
{"formula": "NaBa2AcSe4", "space_group": "P2/m", "property": "relaxed structure and formation energy", "method": {"name": "r²SCAN+rVV10", "program": "dft", "known_error": "On compounds with a large volume per atom in our tests, it missed measured formation enthalpies by 0.06 eV per atom and volumes by 1.7% on average."}, "notes": ["A learned potential took the relaxation's first steps, and DFT finished it. No distortion of lower symmetry was looked for, except any that an order of spins or orbitals brings, so the crystal may be unstable against one.", "The values with spin–orbit coupling rest on a further run, with no atom moved. All the others leave it out.", "The hull is built from a list of measured and predicted phases of these elements, in the same method. Most of those were relaxed by a learned potential and then loosely by DFT, which in a few left the potential's cell as it was.", "A label such as Ba1 counts that element's sites, in the structure's order.", "The formation energy is relative to bcc Na, bcc Ba, fcc Ac and trigonal Se.", "Our list of phases has no other structure of this formula, so none was compared.", "Actinium has no stable isotope, so this crystal is radioactive.", "The gap in r²SCAN+rVV10 is typically 20 to 30% too narrow, by our tests."], "values": {"formation_energy_eV_per_atom": -2.166, "energy_above_hull_meV_per_atom": 32, "cohesive_energy_eV_per_atom": 4.69, "band_gap_eV": 1.82, "gap_is_direct": false, "least_direct_gap_eV": 1.84, "density_g_per_cm3": 5.27, "volume_Å3_per_atom": 33.11, "magnetic_order": "none", "formation_energy_with_spin_orbit_eV_per_atom": -2.164, "band_gap_with_spin_orbit_eV": 1.73, "least_direct_gap_with_spin_orbit_eV": 1.73, "dimensions_of_bonding": 3, "is_polar": false, "nearest_neighbours_Å": {"Ac–Se": 3.09, "Na–Se": 3.12, "Ba–Se": 3.25}, "neighbours": {"Na": "6 Se (2 at 3.12 and 4 at 3.20 Å) [NaSe₆ octahedron]", "Ba1": "6 Se (2 at 3.27 and 4 at 3.30 Å) [BaSe₆ octahedron]", "Ba2": "6 Se at 3.25 Å [BaSe₆ octahedron, angles 87 to 93°]", "Ac": "6 Se (2 at 3.09 and 4 at 3.15 Å) [AcSe₆ octahedron, angles 87 to 93°]", "Se1": "1 Na at 3.12 Å, 2 Ac at 3.15 Å and 3 Ba (1 at 3.25 and 2 at 3.30 Å)", "Se2": "1 Ac at 3.09 Å, 2 Na at 3.20 Å and 3 Ba (2 at 3.25 and 1 at 3.27 Å)"}, "lowest_mixture_of_other_formulas": [{"formula": "BaSe", "space_group": "Fm-3m", "share_of_atoms": 0.5, "formation_energy_eV_per_atom": -2.395, "structure_is_from": "the Materials Project"}, {"formula": "NaAcSe2", "space_group": "R-3m", "share_of_atoms": 0.5, "formation_energy_eV_per_atom": -2.0, "structure_is_by_analogy": true}], "energy_above_that_mixture_meV_per_atom": 32}, "structure": {"cell": {"a": 7.781, "b": 4.578, "c": 7.864, "beta": 108.97}, "sites": [["Na", "1a", 0, 0, 0], ["Ba", "1f", 0, 0.5, 0.5], ["Ba", "1g", 0.5, 0, 0.5], ["Ac", "1e", 0.5, 0.5, 0], ["Se", "2m", 0.2566, 0, 0.7669], ["Se", "2n", 0.2527, 0.5, 0.2387]], "relaxed_in": "r²SCAN+rVV10", "before_relaxation": {"source": "a calculated one from the Alexandria database", "space_group": "P2/m", "cell": {"a": 7.881, "b": 4.621, "c": 7.931, "beta": 108.91}, "sites": [["Na", "1a", 0, 0, 0], ["Ba", "1f", 0, 0.5, 0.5], ["Ba", "1g", 0.5, 0, 0.5], ["Ac", "1e", 0.5, 0.5, 0], ["Se", "2m", 0.2589, 0, 0.7681], ["Se", "2n", 0.2547, 0.5, 0.2385]]}}, "notes_on_the_results": {"notes": ["Through its 6 Se, Na shares edges with 2 Na, 6 Ba and 4 Ac, and corners with 6 Ba. Through its 6 Se, Ba1 shares edges with 4 Na, 6 Ba and 2 Ac, and corners with 6 Ac. Through its 6 Se, Ba2 shares edges with 2 Na, 6 Ba and 4 Ac, and corners with 6 Na. Through its 6 Se, Ac shares edges with 4 Na, 6 Ba and 2 Ac, and corners with 6 Ba.", "No moments survive from a start with parallel spins.", "The band gap is indirect, from a point near k = (0, 0.11, 0) to Γ. At their nearest, the two edges' k-points lie 0.15 Å⁻¹ apart. The least direct gap lies at Γ. Here k is in the reciprocal axes of the conventional cell."]}, "run_times": {"relaxation_and_ground_state": ["The learned potential PET-MAD, first guess at the structure, which DFT may not use (8 atoms): 13 s on 4 vCPUs (AMD EPYC).", "r²SCAN+rVV10 single point, 3 runs (8 atoms): from 41 s (32 k-points) to 64 s (128 k-points) on 4 vCPUs (Intel Xeon), summing to 2.5 min.", "r²SCAN+rVV10 relaxation (8 atoms, 32 k-points, 5 steps): 66 s on 4 vCPUs (AMD EPYC).", "r²SCAN+rVV10 single point with band energies (8 atoms, 32 k-points, bands at 95 k-points): 17 s on 16 vCPUs (Intel Xeon).", "r²SCAN+rVV10 single point with band energies (8 atoms, 32 k-points, bands at 14 k-points): 15 s on 4 vCPUs (AMD EPYC).", "r²SCAN+rVV10+SOC single point with band energies (8 atoms, 32 k-points, bands at 12 k-points): 42 s on 16 vCPUs (Intel Xeon).", "Together these used 32 vCPU-minutes."]}}